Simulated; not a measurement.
{"formula": "Sc4Au3Ge", "space_group": "R-3m", "property": "Mössbauer parameters", "of": {"nucleus": "197Au"}, "method": {"name": "r²SCAN", "program": "dft", "known_error": "Those of linear gold(I) were 11 to 38% too small, and those of square-planar gold(III) up to 1.9 mm/s off, most of all where the measured one is near zero."}, "notes": ["Spin–orbit coupling is left out, which can move the gradients at and beside Au. In our tests it moved some heavy elements' by next to nothing, and Bi's in Bi₂Se₃ by over half.", "The line was fitted to shifts from −1.47 to +2.45 mm/s, so one outside that range may be further off."], "values": {"sites": {"Au1": {"isomer_shift_mm_per_s": null, "quadrupole_splitting_mm_per_s": -0.41, "Vzz_1e21_V_per_m2": -3.87, "asymmetry": 0, "Vzz_axis": "along c (towards a neighbouring Sc)"}, "Au2": {"isomer_shift_mm_per_s": null, "quadrupole_splitting_mm_per_s": 0.98, "Vzz_1e21_V_per_m2": 9.22, "asymmetry": 0, "Vzz_axis": "along c (towards a neighbouring Sc)"}}}, "structure": {"cell": {"a": 4.752, "c": 23.733}, "sites": [["Sc", "6c", 0, 0, 0.1261], ["Sc", "6c", 0, 0, 0.3773], ["Au", "3a", 0, 0, 0], ["Au", "6c", 0, 0, 0.2595], ["Ge", "3b", 0, 0, 0.5]], "relaxed_in": "r²SCAN", "starting_structure": "a calculated one from the Alexandria database"}, "ground_state": {"method": "r²SCAN", "program": "dft", "energy_above_hull_meV_per_atom": 57, "magnetic_order": "none"}, "notes_on_the_results": {"notes": ["The parameters are for atoms at rest. Velocities are for the γ ray of 77.3 keV. The splitting has the sign of eQVzz, for the ground level's tabulated quadrupole moment Q of +547 mb (Stone, IAEA, INDC(NDS)-0833, 2021). A site's number counts its element's sites in the structure's order.", "At Au1 the isomer shift comes out as +4.76 mm/s.", "At Au2 the isomer shift comes out as +5.80 mm/s.", "By Löwdin's projections in the DFT code, Au1's d orbitals hold 9.59 electrons, and dxy + dx²−y² − (dxz + dyz)/2 − dz² is +0.01, with z along the axis of Vzz; Au2's d orbitals hold 9.60 electrons, and dxy + dx²−y² − (dxz + dyz)/2 − dz² is −0.01, with z along the axis of Vzz. These counts move charge from anions to cations, so they compare only between sites with like neighbours, and to about 0.03 electron. A positive imbalance makes Vzz more positive, but uneven p orbitals, which aren't counted, often outweigh it.", "The isomer shift is against a source in Pt, from the density at the nucleus by a straight line that is fitted to the measured shifts of 12 sites. It misses those by nearly a fifth of their range, so the shift isn't given as a value."]}, "run_times": {"this_property": ["r²SCAN single point with electric field gradients (8 atoms, 2,916 k-points): 77 s on 4 vCPUs (Intel Xeon).", "r²SCAN single point with electric field gradients on a coarser k-mesh as a check (8 atoms, 1,323 k-points): 37 s on 4 vCPUs (Intel Xeon).", "r²SCAN single point (8 atoms, 784 k-points): 24 s on 4 vCPUs (AMD EPYC).", "Together these used 9.2 vCPU-minutes."]}}